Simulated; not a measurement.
{"formula": "Ba4Au3Ge20", "space_group": "Pm-3n", "property": "sound speeds, the Debye temperature, and rough estimates of the thermal conductivity", "method": {"name": "Christoffel's equation for sound, starting from the crystal as relaxed in BEEF-vdW", "program": "VASP 6.6.1", "in_general": "The elastic constants, from strained cells in the ground state's own method, give the speeds and the Debye temperature. Cahill's model gives the conductivity of a glass, and Slack's formula a rough one for the crystal, with no scattering calculated and the anharmonicity guessed from Poisson's ratio. In our test on 51 measured crystals, with r²SCAN's elastic constants, Slack's was typically off by a factor of 2.6, either way. The ground state's own program gives the stresses. Our own scripts fit the elastic constants to them, and apply the published formulas."}, "structure": {"cell": {"a": 11.058}, "sites": [["Ba", "2a", 0, 0, 0], ["Ba", "6c", 0.25, 0, 0.5], ["Au", "6d", 0.25, 0.5, 0], ["Ge", "16i", 0.1829, 0.1829, 0.1829], ["Ge", "24k", 0, 0.116, 0.3081]], "relaxed_in": "BEEF-vdW", "starting_structure": "a calculated one from the Materials Project"}, "values": {"longitudinal_sound_speed_of_a_polycrystal_in_km/s": null, "shear_sound_speed_of_a_polycrystal_in_km/s": null, "Debye_mean_of_the_sound_speeds_in_km/s": null, "highest_sound_speed_in_any_direction_in_km/s": null, "lowest_sound_speed_in_any_direction_in_km/s": null, "acoustic_impedance_of_a_polycrystal_in_MRayl": null, "Debye_temperature_from_the_elastic_constants_in_K": null, "least_lattice_thermal_conductivity_at_300_K_by_Cahill's_model_in_W/(m_K)": null, "lattice_thermal_conductivity_at_300_K_by_Slack's_formula_in_W/(m_K)": null}, "notes_on_the_results": {"notes": ["Sound, from the elastic constants by VASP's BEEF-vdW: not settled, since a strained cell's calculation failed."]}, "run_times": {"this_calculation": ["The learned potential PET-OMat, finite-difference Hessian to precondition DFT's relaxation (54 atoms): 18 s on 4 vCPUs (AMD EPYC).", "VASP, BEEF-vdW relaxation in a fixed cell for the elastic constants, unfinished (54 atoms, 6×6×6 k-mesh): 5.0 h on 32 vCPUs (AMD EPYC).", "Together these used 160 vCPU-hours."]}}